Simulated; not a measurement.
{"material": "amorphous Co₉₀Hf₁₀", "nominal_atomic_percent": {"Co": 90.0, "Hf": 10.0}, "how_its_cells_were_made": "The learned potential PET-OMat-S 1.0 cooled 4 melts of about 100 atoms (starting temperature 1700 to 1900 K) at 14 to 120 K/ps, with its pressure corrected to DFT's, to 45% of their starting temperature, and then to 300 K in a few ps. VASP, in r²SCAN at one k-point, with collinear spin from a ferromagnetic start, then relaxed each glass's atoms and volume at 0 K. So fast a quench leaves more disorder than a real glass has, and the composition may really crystallise or unmix.", "cell": "Number 3 of 4. One cell's values scatter about the glass's.", "atoms_in_the_cell": {"Co": 90, "Hf": 10}, "structure": {"method": "A learned potential's quench, relaxed in r²SCAN by VASP.", "cubic_cell_side_angstrom": 10.574, "positions_angstrom": {"Co": [[4.5, 5.25, 0.96], [10.36, 0.4, 9.94], [6.56, 4.51, 7.19], [5.54, 3.32, 0.24], [7.39, 3.94, 9.35], [4.78, 1.23, 10.06], [3.22, 5.66, 7.77], [5.02, 6.07, 5.68], [9.52, 5.96, 2.3], [1.98, 3.63, 6.84], [0.86, 6.36, 0.56], [5.93, 1.95, 6.13], [10.21, 3.01, 6.73], [2.22, 4.29, 0.79], [7.11, 2.29, 4.02], [0.06, 0.27, 3.38], [0.55, 9.69, 7.95], [0.7, 8.33, 6.02], [4.57, 9.7, 3.72], [1.15, 1.8, 8.29], [6.51, 9.86, 2.14], [9.13, 9.8, 1.15], [4.38, 3.89, 7.01], [7.21, 0.17, 7.26], [7.5, 5.55, 3.77], [2.77, 6.44, 2.21], [7.55, 6.11, 6.0], [7.35, 8.39, 6.51], [9.89, 2.43, 4.02], [8.06, 3.68, 5.51], [9.82, 1.64, 1.28], [9.43, 7.14, 6.86], [1.03, 6.04, 6.88], [5.55, 3.98, 4.84], [1.05, 4.92, 2.82], [4.95, 8.8, 6.28], [9.53, 0.85, 7.78], [9.17, 5.14, 10.25], [2.98, 7.44, 6.35], [8.67, 1.18, 5.48], [1.4, 3.19, 4.57], [7.9, 3.04, 0.82], [3.32, 3.32, 9.37], [9.28, 9.59, 6.08], [3.22, 1.98, 0.99], [3.78, 7.46, 4.16], [1.74, 7.66, 8.58], [5.55, 6.81, 7.69], [8.59, 9.68, 3.84], [5.06, 5.76, 3.24], [5.22, 7.13, 10.12], [2.4, 9.34, 4.78], [5.01, 0.07, 7.99], [5.07, 9.56, 10.41], [4.1, 0.35, 5.65], [3.95, 8.32, 8.58], [2.89, 5.09, 5.08], [8.71, 3.82, 2.77], [5.96, 1.51, 1.63], [6.31, 8.81, 8.59], [9.52, 2.71, 9.43], [7.91, 2.48, 7.55], [3.41, 1.71, 7.56], [10.4, 3.92, 1.05], [2.64, 8.89, 2.56], [4.9, 7.9, 1.82], [9.22, 7.39, 0.35], [1.31, 0.05, 1.39], [8.07, 7.86, 2.34], [7.1, 8.48, 0.3], [3.99, 10.5, 1.59], [2.71, 9.72, 7.13], [1.19, 2.21, 10.55], [6.23, 3.77, 2.5], [8.12, 0.96, 2.57], [0.51, 8.76, 10.37], [3.02, 6.1, 10.0], [2.61, 0.84, 3.5], [9.02, 4.84, 7.68], [4.97, 1.49, 3.69], [3.51, 2.56, 5.31], [10.23, 6.79, 8.92], [2.86, 8.22, 0.35], [7.58, 6.49, 8.78], [5.19, 4.97, 9.17], [5.68, 2.51, 8.42], [1.5, 6.88, 4.38], [6.56, 10.53, 4.89], [9.1, 7.49, 4.53], [1.19, 2.4, 2.37]], "Hf": [[0.9, 4.51, 9.05], [7.03, 5.77, 1.0], [7.48, 0.88, 10.04], [10.12, 5.13, 4.99], [2.57, 10.53, 9.62], [1.05, 0.86, 5.82], [3.56, 3.65, 2.9], [8.82, 8.97, 8.8], [0.22, 8.23, 2.55], [6.38, 7.91, 4.16]]}}, "density": {"method": "The volume that VASP's r²SCAN gave after the learned potential's quench.", "known_error": "Against 31 measured amorphous metals it was 3% high on average, and its root-mean-square error in a change was 9%.", "g_per_cm3": 9.96}}